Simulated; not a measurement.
{"formula": "Zn4TeSe2S", "space_group": "I-42m", "property": "vacancy", "of": {"defect": "S vacancy", "charge": 0}, "method": {"name": "r²SCAN supercell, relaxed in a fixed cell", "program": "dft", "known_error": "In 25 pure metals the vacancy's energy was 0.3 eV from the measured one on average and up to 1.1 eV off, and five vacancies other than O's in compounds with a gap were 0.2 to 1.1 eV too low; no alloy or metallic compound was checked, and of magnetic compounds only two oxides, whose O vacancies were 0.3 and 0.9 eV too high."}, "notes": ["It is in a supercell of 64 atoms that repeats every 11.4 Å.", "In the compound the chemical potential of S is at most its element's, and wherever it is lower, the vacancy costs less by as much.", "Only the neutral defect was calculated, though in a crystal with a gap a charged one may cost less.", "The values leave out spin–orbit coupling.", "The remaining notes are on the crystal's structure and ground state.", "The gap in r²SCAN is typically 20 to 30% too narrow, by our tests.", "With spin–orbit coupling a gap in r²SCAN is usually too narrow, so it needn't be nearer the real one than the gap without."], "values": {"formation_energy_with_its_atom_put_in_its_element_eV": 3.88, "the_same_with_no_atom_moved_eV": 4.48, "element_as": "orthorhombic S₈ (space group Fddd)", "change_of_net_moment_muB": 0.0}, "structure": {"cell": {"a": 5.711, "c": 11.396}, "sites": [["Zn", "8i", 0.2302, 0.2302, 0.3737], ["Te", "2a", 0, 0, 0], ["Se", "4d", 0, 0.5, 0.25], ["S", "2b", 0, 0, 0.5]], "relaxed_in": "r²SCAN", "starting_structure": "a calculated one from the Alexandria database"}, "ground_state": {"method": "r²SCAN", "program": "dft", "energy_above_hull_meV_per_atom": 22, "magnetic_order": "none"}, "notes_on_the_results": {"notes": ["Relaxing moves the nearest atoms: 4 Zn by between 0.53 Å inwards and 0.44 Å outwards. The only distance that shortens by 0.4 Å or more, to under 3.6 Å, is Zn–Zn, from 3.72 to 2.49 Å.", "The crystal's gap in r²SCAN is 1.88 eV, and the vacancy leaves no level deep in it, and no free electrons or holes. Its filled levels lie in the valence band or near it, so any electrons that it frees lie that low, which doesn't rule out a deep donor.", "A learned potential (PET-OMat) gave DFT its first guess. It also pushed the atoms around this vacancy to look for other minima, and the lowest that it reached in that way led DFT to the form that counts. Such a search can miss a still lower one. Also relaxed: the same site from its first guess, 0.19 eV higher (its largest move is Zn's 0.34 Å and its shortest new contact is Zn–Zn at 3.11 Å)."]}, "run_times": {"this_property": ["The learned potential PET-OMat, relaxations of a supercell with a vacancy (63 atoms, 1 defect position): 29 s on 16 vCPUs (Intel Xeon).", "r²SCAN relaxation in a fixed cell, 4 runs (9 k-points): from 53 s (63 atoms, 5 steps) to 2.8 min (63 atoms, 15 steps) on 16 vCPUs (Intel Xeon), summing to 5.7 min.", "r²SCAN single point, 7 runs (63 atoms): from 49 s (16 k-points) to 74 s (9 k-points, spin-polarised) on 16 vCPUs (Intel Xeon), summing to 7.0 min.", "r²SCAN single point, 3 runs: from 9 s (8 atoms, 72 k-points) to 79 s (63 atoms, 9 k-points) on 4 vCPUs (Intel Xeon), summing to 1.7 min.", "Together these used 3.6 vCPU-hours.", "Its runs, timed or not, include those on the perfect crystal, but not any shared ones behind its element's energy."]}}